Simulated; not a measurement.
{"formula": "InAsS3", "space_group": "Pnma", "property": "point defect", "of": {"defect": "N on S's site", "site": ["S", "4c", 0.3162, 0.25, 0.2001]}, "method": {"name": "r²SCAN+rVV10 supercell at one k-point, searched from several starting structures in PBEsol, corrected for its size, and set against HSE06's band edges", "program": "VASP 6.6.1, with our DFT code for the band edges and the permittivity, and pydefect 0.10.1 for the correction", "known_error": "Twenty-four acceptors' levels were 0.26 eV from measured ones on average, and mostly too deep; formation energies were 0.5 eV off for Schottky and Frenkel pairs, nearly all in halides, and a like calculation of neutral oxygen vacancies was 0.8 eV off."}, "notes": ["N₂ is taken as no richer than at 1000 K and 1 bar, and all else is at 0 K.", "Only the nearest neighbours are listed, so longer bonds may be left out.", "The remaining notes are on the crystal's structure and ground state.", "The gap in r²SCAN+rVV10 is typically 20 to 30% too narrow, by our tests."], "caution": "Some of these results are doubtful; see the notes after them.", "structure": {"cell": {"a": 9.501, "b": 3.68, "c": 13.216}, "sites": [["In", "4c", 0.1467, 0.25, 0.0414], ["As", "4c", 0.0479, 0.25, 0.634], ["S", "4c", 0.0011, 0.25, 0.8794], ["S", "4c", 0.1583, 0.25, 0.4807], ["S", "4c", 0.3162, 0.25, 0.2001]], "relaxed_in": "r²SCAN+rVV10", "starting_structure": "a guess, made by putting other elements into another crystal's structure, and relaxing or resizing it with learned potentials"}, "values": {"host_band_gap_eV": 1.66, "stable_charges": [1, -1], "transition_levels": [{"charges": "+1/-1", "above_valence_band_eV": 0.88, "below_conduction_band_eV": 0.78}], "formation_energy_with_fermi_level_at_valence_band_top_eV": {"+1": 1.92, "0": 3.53, "-1": 3.68}, "formation_energy_with_fermi_level_in_mid_gap_eV": 2.75, "growth_for_these_energies": {"favours_the_defect": "most", "chemical_potentials_from_elements_at_0_K_eV": {"N": -1.03, "S": -0.21}, "in_equilibrium_with": ["the phases into which the crystal would decompose, in its place", "N₂ gas at 1000 K and 1 bar", "solid As₂S₃ from the Materials Project", "solid As₄S₄ from the Materials Project"]}}, "ground_state": {"method": "r²SCAN+rVV10", "program": "our DFT code", "energy_above_hull_meV_per_atom": 43, "magnetic_order": "none"}, "notes_on_the_results": {"notes": ["Charges from +1 to −1 were calculated, in a supercell of 60 atoms whose images lie 9.5 Å apart. There, at one mean-value k-point, away from Γ, VASP relaxed twelve defect structures with PBEsol, and then, with r²SCAN+rVV10, the best at each charge that the defect held. A relaxation stops, often at its first step in the second functional, once it is predicted to gain under 4 meV more in the first or 8 meV in the second, and that gain is counted. One that runs out of steps may have up to 50 meV left. The size correction (after Kumagai and Oba) uses a static permittivity of 12 to 30 by axis. Of three sites it is on the one that is lowest at a charge of −1, by 0.44 and 1.32 eV in PBEsol. Its other charges were started only there, and on another site its levels may differ.", "Aligned by the mean electrostatic potential, HSE06's valence-band top lies 0.32 eV below r²SCAN+rVV10's, and its conduction-band bottom 0.24 eV above r²SCAN+rVV10's, whose gap is 1.10 eV with the supercell's settings. Unless it is said below, a deep level stays put while those edges move, so its depth changes by that edge's shift.", "The level (+1/−1) takes more than one electron at once (negative U), and there the charge 0 lies 0.73 eV higher.", "At a charge of −1, it has 2 As at 1.86 Å and 1 In at 2.25 Å, where S had 2 As at 2.41 Å and 1 In at 2.64 Å, and lies 0.6 Å off the site. At a charge of +1, it has 1 S at 1.79 Å, 2 As at 1.97 Å and 1 In at 2.56 Å, where S had 2 As at 2.41 Å and 1 In at 2.64 Å, and lies 1.5 Å off the site, and 2 As atoms have moved 1.0 to 1.1 Å off their sites.", "These energies put the crystal 43 meV per atom above its competing phases of other formulas, so it is taken as level with them, which narrows the chemical potentials' range or fixes them.", "The remaining notes are on the crystal's structure and ground state.", "An estimate puts this formula's other structure higher. It rests on a stored DFT result in our DFT code's r²SCAN, shifted by a fit to the scale of our DFT code's r²SCAN+rVV10. Only the shift depends on a structure that a learned potential relaxed."]}, "run_times": {"this_property": ["Our DFT code, r²SCAN single point, 2 runs (20 atoms): 17 s (20 k-points) and 25 s (84 k-points) on 4 vCPUs (AMD EPYC).", "Our DFT code, r²SCAN single point with band energies (20 atoms, 20 k-points, bands at 68 k-points): 10 s on 16 vCPUs (AMD EPYC).", "Our DFT code, r²SCAN single point with band energies, 3 runs (20 atoms, 20 k-points): from 14 s (bands at 7 k-points) to 28 s (bands at 18 k-points) on 4 vCPUs (AMD EPYC), summing to 58 s.", "Our DFT code, HSE06 single point with band energies (20 atoms, 32 k-points, bands at 3 k-points): 3.2 min on 32 vCPUs (Intel Xeon).", "Our DFT code, r²SCAN single point with band energies (20 atoms, 48 k-points, bands at 4 k-points): 23 s on 4 vCPUs (Intel Xeon).", "Our DFT code, r²SCAN DFPT Γ-point phonons, permittivity and Born charges with their ground state (20 atoms, 60 k-points, further k-points of its own for the field's response): 4.6 min on 16 vCPUs (Intel Xeon).", "pydefect, finite-size charge corrections, 11 runs: 2 to 3 s each on 4 vCPUs (AMD EPYC), summing to 26 s.", "Its runs, timed or not, include those on the perfect crystal, and any on an element, but not those behind its hull of competing phases."]}}